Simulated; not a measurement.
{"formula": "Ta2B", "space_group": "I4/mcm", "property": "electron–phonon coupling and superconductivity", "method": {"name": "An attempt at harmonic phonons and their coupling to the electrons by linear response in PBEsol, with spin–orbit coupling", "program": "dft", "known_error": "In our tests on 11 heavy superconductors it gave 0.4 to 3.4 times the measured transition temperatures, and typically 0.8 times."}, "notes": ["The second relaxation has no spin–orbit coupling.", "It's in PBEsol since the DFT code's linear response in r²SCAN doesn't take spin–orbit coupling."], "structure": {"cell": {"a": 5.787, "c": 4.865}, "sites": [["Ta", "8h", 0.1667, 0.6667, 0], ["B", "4a", 0, 0, 0.25]], "relaxed_in": "r²SCAN", "starting_structure": "a measured one from the Crystallography Open Database"}, "values": {"electron_phonon_coupling_lambda": null, "superconducting_temperature_K": null}, "ground_state": {"method": "r²SCAN", "program": "dft", "energy_above_hull_meV_per_atom": 33, "magnetic_order": "none"}, "notes_on_the_results": {"notes": ["No value is given. In PBEsol it has an imaginary harmonic phonon, of 17.0i meV at Γ. The crystal may distort, or be held by its atoms' own motion, or the functional may be wrong. In that phonon, B has 94% of the atoms' mean square displacement. That displacement is 94% along c. Of the mean square motion between B and its nearest neighbours (B and Ta), 55% is along the bonds and the rest across them. The run stops at the first phonon past about 2.5i meV, so any that it hadn't reached may be more strongly imaginary. For the linear response, the crystal was first relaxed again in PBEsol, where its volume is 1.5% smaller."]}, "run_times": {"this_property": ["PBEsol single point, 2 runs (6 atoms): 4 s (5×5×5 k-mesh) and 6 s (1,008 k-points) on 4 vCPUs (AMD EPYC).", "PBEsol relaxation (6 atoms, 8×8×8 k-mesh, 6 steps): 7 s on 4 vCPUs (AMD EPYC).", "PBEsol+SOC DFPT electron–phonon coupling with its ground state, Boltzmann resistivity and Eliashberg equations, stopped early after an imaginary phonon (6 atoms, 6×6×6 k-mesh, 3×3×3 q-mesh): 56 s on 60 vCPUs (Intel Xeon).", "Together these used 57 vCPU-minutes."]}}